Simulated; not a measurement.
{"formula": "AuAlTe2", "space_group": "I-42m", "property": "refractive index and optical absorption", "method": {"name": "r²SCAN+rVV10 by independent particles, moved to HSE06's gap, without excitons, local fields, phonons or spin–orbit coupling", "program": "dft", "known_error": "In our tests on 54 crystals with direct gaps over 1.2 eV, it missed the refractive index measured below the gap by 3% on average, while Abbe numbers were about a quarter too high, and absorption near the edge was often only half the measured."}, "notes": ["If p, d or f levels of Au and Te form a band edge, spin–orbit coupling mixes them, which can brighten a weak or forbidden transition, though not one that parity forbids.", "The onsets share the error of HSE06's gap. In our tests on 150 semiconductors to which it gave 1 to 4 eV, HSE06 missed the measured gap by 0.3 eV on average, and was up to about 1 eV too narrow in ionic ones.", "The remaining notes are on the crystal's structure and ground state.", "The gap in r²SCAN+rVV10 is typically 20 to 30% too narrow, by our tests."], "caution": "Some of these results are doubtful; see the notes after them.", "structure": {"cell": {"a": 6.077, "c": 13.455}, "sites": [["Au", "4e", 0, 0, 0.1041], ["Al", "4d", 0, 0.5, 0.25], ["Te", "8i", 0.2048, 0.2048, 0.368]], "relaxed_in": "r²SCAN+rVV10", "starting_structure": "a calculated one from the Alexandria database"}, "values": {"refractive_index_at_long_wavelengths": 2.87, "electronic_permittivity": 8.22, "refractive_index_at_589_nm": 3.25, "refractive_index_at_589_nm_by_polarisation": {"across c": 3.3, "along c": 3.14}, "birefringence_at_long_wavelengths": 0.153, "birefringence_at_589_nm": 0.156, "abbe_number": null, "onset_of_direct_absorption_at_1_per_μm_eV": 2.49, "onset_above_band_gap_eV": 0.57, "onset_of_direct_absorption_at_10_per_μm_eV": 2.69, "direct_absorption_at_589_nm_per_μm": 0.06, "efficiency_of_an_ideal_solar_cell_0.5_μm_thick_by_direct_absorption_percent": 11.3}, "ground_state": {"method": "r²SCAN+rVV10", "program": "dft", "energy_above_hull_meV_per_atom": 58, "magnetic_order": "none"}, "notes_on_the_results": {"notes": ["Every transition is moved up by 0.42 eV, which makes the least direct gap 2.02 eV, as in HSE06. The band gap in HSE06 is 1.93 eV, and without phonons nothing is absorbed between the two.", "The transition across r²SCAN+rVV10's least direct gap, at Γ, is weak: its Kane energy 2|p|²/m is 0.07 eV, as a mean over polarisations (0.11 across c and 0.00 along c). That is summed over the 2 transitions within about 0.03 eV of the lowest. The first transition at that point whose mean Kane energy is 1 eV or more lies 1.34 eV higher.", "Direct absorption that is under 1 per μm, but can still matter in a thick piece, begins at the least direct gap of 2.02 eV.", "The polarisations' onsets lie close together: their spread, from where one reaches 1 per μm to where all do, is 0.06 eV.", "Up to 9 eV, the mean ε₂, smoothed by 0.1 eV, has a peak of 16 at 4.4 eV.", "Light of 589 nm lies above the direct gap, so the index there is the real part of a complex one, which we haven't tested and which can change fast with the wavelength. The mean index rises by 0.5143 from 656 to 486 nm, for an Abbe number of 4.4, which doesn't count, since the crystal absorbs at or near those wavelengths.", "Sunlight (AM1.5G) offers 16.3 mA/cm² above the band gap of 1.93 eV, of which a film 500 nm thick on a mirror, with no reflection at its front, absorbs 7.7 by direct transitions. With only the radiative loss of a perfect absorber with that gap, a film's efficiency would be 11.3%.", "Spin–orbit coupling, which is left out, narrows the least direct gap by 0.16 eV, and may move the onsets by as much. The absorption at 589 nm could then be much stronger.", "The remaining notes are on the crystal's structure and ground state.", "Another structure of this formula, one from OQMD in space group Ibam, lies 50 meV per atom below the crystal."]}, "run_times": {"this_property": ["HSE06 single point with band energies (8 atoms, 75 k-points, bands at 8 k-points): 41 s on 16 vCPUs (Intel Xeon).", "r²SCAN+rVV10 single point with independent-particle optics (8 atoms, 75 k-points, 98 bands, k·p interpolation between the k-points): 58 s on 4 vCPUs (Intel Xeon).", "r²SCAN+rVV10 single point with independent-particle optics (8 atoms, 75 k-points, 1 k-point for the optics, 16 empty bands): 39 s on 4 vCPUs (Intel Xeon).", "Together these used 17 vCPU-minutes."]}}